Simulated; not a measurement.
{"formula": "TlRuO3", "space_group": "R-3", "property": "orbital make-up of the electronic states", "method": {"name": "r²SCAN+rVV10, with Löwdin's projections of the states", "program": "our DFT code", "known_error": "In our tests on 61 crystals, our DFT code and VASP agreed within 0.05 eV on a centre and 1 point on a share nine times in ten, but another choice of orbitals often changes a share by 10 to 60% of itself, and typically moves a centre by 0.1 eV, or by 0.3 for an early metal's d and 0.7 for a metal's p."}, "notes": ["Our DFT code projects the states on free atoms' orbitals, made orthogonal by Löwdin's method, and our own script averages over energy, so counts and shares are approximate.", "A shell's centre is the mean energy of the middle 80% of its filled states, over all its element's atoms, and its marks are the means around their 10% and 90% points. Its count includes its share of the bonds, so a formally empty shell has one too.", "What a shell has below the lowest energy that is counted, as in the 2s bands of N, O and F, is left out, so its count can be short.", "Energies are from the valence-band top, and states are counted down to −12 eV, or −17 for Tl 6s. A shell may have gaps between its marks, so its centre is a mean and needn't be a level. Weight in a distant band can pull a mark far out, and the centre too.", "The shares of the highest filled and the lowest empty state are means over any states that are degenerate with them. Those within 0.3 eV can differ, since a flatter band nearby can outweigh that state.", "The rest of the states lies in shells that aren't named, such as most elements' outer s, or in no orbital, as between the atoms. Most metals' empty p shells aren't projected on, so their neighbours' counts and shares take in part of that weight.", "These states are calculated without spin–orbit coupling, which would split Tl 6p.", "The remaining notes are on the crystal's structure and ground state.", "Without a U, the gap in r²SCAN+rVV10 of a compound with moments on an open d shell can be several times too narrow.", "The magnetic orders were compared without spin–orbit coupling, which is strong on Ru, and can change which is lowest.", "r²SCAN+rVV10 can choose the wrong magnetic order, or give one to a crystal that really has none."], "caution": "The crystal's structure or ground state is in some doubt; see the notes after the results.", "structure": {"cell": {"a": 5.26, "c": 19.741}, "sites": [["Tl", "6c", 0, 0, 0.1251], ["Ru", "6c", 0, 0, 0.3335], ["O", "18f", 0.0002, 0.3848, 0.9466]], "relaxed_in": "r²SCAN+rVV10", "starting_structure": "a calculated one from the Alexandria database"}, "values": {"filled_shells": {"Tl 6s": {"electrons_per_atom": 1.7, "centre_eV": -3.97, "lower_mark_eV": -7.3, "upper_mark_eV": -1.0}, "Tl 6p": {"electrons_per_atom": 0.7, "centre_eV": -3.92, "lower_mark_eV": -7.1, "upper_mark_eV": -1.3}, "Ru 4d": {"electrons_per_atom": 5.6, "centre_eV": -4.58, "lower_mark_eV": -7.3, "upper_mark_eV": -1.0}, "O 2p": {"electrons_per_atom": 4.8, "centre_eV": -4.16, "lower_mark_eV": -7.0, "upper_mark_eV": -1.6}}, "shares_within_0.3_eV_of_the_valence_band_top_percent": {"Tl 6s": 53, "O 2p": 39, "Ru 4d": 4, "Tl 6p": 2, "the rest": 2}, "shares_within_0.3_eV_of_the_conduction_band_bottom_percent": {"Ru 4d": 63, "O 2p": 29, "Tl 6p": 4, "Tl 6s": 1, "the rest": 3}, "shares_of_the_highest_filled_state_percent": {"Tl 6s": 57, "O 2p": 40, "Tl 6p": 1, "the rest": 1}, "shares_of_the_lowest_empty_state_percent": {"Ru 4d": 66, "O 2p": 26, "Tl 6p": 5, "the rest": 2}}, "ground_state": {"method": "r²SCAN+rVV10", "program": "our DFT code", "energy_above_hull_meV_per_atom": 27, "magnetic_order": "antiferromagnetic"}, "notes_on_the_results": {"notes": ["The remaining notes are on the crystal's structure and ground state.", "Learned potentials relaxed some other structures of this formula and put them higher, and DFT didn't calculate them, so one may still be lower."]}, "run_times": {"this_property": ["Our DFT code, r²SCAN+rVV10 single point with density of states (10 atoms, 245 k-points, 1,638-point k-mesh for the density of states, spin-polarised): 1.9 min on 16 vCPUs (AMD EPYC)."]}}